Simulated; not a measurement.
{"formula": "C4H7N8NaO3", "space_group": "P-1", "property": "effective masses", "method": {"name": "r²SCAN+rVV10 without spin–orbit coupling or phonons, as the bare bands' conductivity masses, averaged over each edge's carriers at 300 K", "program": "The DFT code and BoltzTraP2 26.3.1"}, "notes": ["A carrier's mass is the harmonic mean over directions.", "The distance to the next band is the least at one k-point, among the states within 0.1 eV of the edge.", "A density-of-states mass gives the effective density of states at 300 K, and can lie under the conductivity mass where a band isn't parabolic.", "Values are capped at 50 mₑ. A heavier mass is only rough, and the interpolation's noise can make it far too light.", "Coordinates of k are in the reciprocal axes of the conventional cell.", "The remaining notes are on the crystal's structure and ground state.", "The gap in r²SCAN+rVV10 is typically 20 to 30% too narrow, by our tests."], "caution": "Some of these results are doubtful; see the notes after them.", "structure": {"cell": {"a": 6.288, "b": 7.208, "c": 10.419, "alpha": 109.17, "beta": 101.6, "gamma": 94.66}, "sites": [["Na", "2i", 0.0627, 0.1878, 0.438], ["C", "2i", 0.1807, 0.7347, 0.8356], ["C", "2i", 0.1904, 0.9535, 0.8798], ["C", "2i", 0.2152, 0.6046, 0.9089], ["C", "2i", 0.2837, 0.6306, 0.055], ["O", "2i", 0.1288, 0.0288, 0.7886], ["O", "2i", 0.2497, 0.9505, 0.5161], ["O", "2i", 0.3859, 0.2798, 0.3811], ["N", "2i", 0.1106, 0.4353, 0.681], ["N", "2i", 0.1176, 0.6225, 0.6969], ["N", "2i", 0.168, 0.4224, 0.8081], ["N", "2i", 0.2625, 0.0605, 0.0144], ["N", "2i", 0.2888, 0.4797, 0.1035], ["N", "2i", 0.3512, 0.805, 0.1599], ["N", "2i", 0.3607, 0.5642, 0.241], ["N", "2i", 0.398, 0.759, 0.2747], ["H", "2i", 0.1654, 0.2811, 0.8162], ["H", "2i", 0.2648, 0.2114, 0.0447], ["H", "2i", 0.3096, 0.892, 0.4347], ["H", "2i", 0.3091, -0.0032, 0.0881], ["H", "2i", 0.3938, 0.391, 0.3472], ["H", "2i", 0.3689, 0.0471, 0.5878], ["H", "2i", 0.5355, 0.2569, 0.4044]], "relaxed_in": "r²SCAN+rVV10", "starting_structure": "a measured one from the Crystallography Open Database"}, "values": {"electron_mass_mₑ": 3.7, "electron_masses_by_direction_mₑ": {"at 17° from b": 1.4, "at 21° from the normal to the bc plane": 15, "at 2° from the normal to the ab plane": "over 50"}, "electron_density_of_states_mass_mₑ": 5.2, "effective_density_of_conduction_states_at_300_K_per_cm3": 3e+20, "conduction_bottom_at": "zone-boundary point k = (0.5, 0.5, −0.5)", "distance_to_the_next_conduction_band_eV": 0.09, "hole_mass_mₑ": 9.6, "hole_masses_by_direction_mₑ": {"at 4° from a": 3.9, "at 4° from b": 24, "at 4° from the normal to the ab plane": "over 50"}, "hole_density_of_states_mass_mₑ": 7.8, "effective_density_of_valence_states_at_300_K_per_cm3": 5.5e+20, "valence_top_at": "Γ", "distance_to_the_next_valence_band_eV": 0.1}, "ground_state": {"method": "r²SCAN+rVV10", "program": "dft", "energy_above_hull_meV_per_atom": 183, "magnetic_order": "none"}, "notes_on_the_results": {"notes": ["Electrons, whose edge lies at the zone-boundary point k = (0.5, 0.5, −0.5): 1.38 mₑ at 17° from b, 14.7 at 21° from the normal to the bc plane and 63 at 2° from the normal to the ab plane, with a harmonic mean of 3.71. Their density-of-states mass, with all bands and valleys, is 5.22 mₑ. At the edge's own wavevector, the next band lies 0.20 eV higher. Among the states within 0.1 eV of the edge, that vertical distance falls to about 0.09 eV.", "Holes, whose edge lies at Γ: 3.85 mₑ at 4° from a, 24.3 at 4° from b and 88 at 4° from the normal to the ab plane, with a harmonic mean of 9.61. Their density-of-states mass, with all bands and valleys, is 7.84 mₑ. At the edge's own wavevector, the next band lies 0.18 eV lower. Among the states within 0.1 eV of the edge, that vertical distance falls to about 0.10 eV.", "The remaining notes are on the crystal's structure and ground state.", "The crystal's relaxation moved far from the starting structure.", "Its volume ends 9% smaller and its cell's a ends 7% shorter than in the measured structure from which it began. The calculation leaves out thermal and zero-point expansion."], "on_the_method": {"known_error": "We have no test on bands as narrow as its electrons' and holes', whose masses depend strongly on the functional, and whose real carriers often hop as small polarons."}}, "run_times": {"this_property": ["r²SCAN+rVV10 single point with band energies, 5 runs (46 atoms, 24 k-points): from 15 s (bands at 74 k-points) to 50 s (bands at 320 k-points) on 16 vCPUs (AMD EPYC), summing to 2.8 min.", "BoltzTraP2, band interpolation and Boltzmann transport (46 atoms, 6 bands, 587 irreducible k-points): 6 s on 4 vCPUs (Intel Xeon).", "Together these used 45 vCPU-minutes."]}}